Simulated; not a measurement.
{"formula": "Hf5Fe4Ag", "space_group": "P4/mmm", "property": "magnetocrystalline anisotropy and orbital moments", "method": {"name": "r²SCAN with spin–orbit coupling, in the projected form, by second variation, summed by tetrahedra", "program": "dft", "known_error": "On 20 ferromagnetic metals in our tests, given their measured structures and orders, it had the measured easy direction for 16 and the anisotropy constant within a factor of two for 10, but another order can reverse its sign. r²SCAN has no unique form for spins that can tilt. On 60 random magnets with small cells, in the DFT code but with smearing, older PAW data and coarser k-meshes, the spin–orbit part in its multicollinear form, which we trust less, differed from the projected form's by a median of 21%, and had the other sign for 6. In the projected form, second variation came within 10% of self-consistent runs for 56 of the 58 of those that had both."}, "notes": ["With so heavy an element, second variation can be a third off a self-consistent result.", "The anisotropy is for 0 K, and includes the dipolar energy. We haven't tested the orbital moments against measurements.", "The remaining notes are on the crystal's structure and ground state.", "r²SCAN puts the magnetic metals Cr, Fe and Co too low in energy beside many of their compounds, so one that has been made can seem unstable, most of all where that element is among its competing phases.", "r²SCAN can give a metal moments that are too large, or that the real one lacks, and can choose the wrong order."], "caution": "The crystal's structure or ground state is in some doubt; see the notes after the results.", "values": {"anisotropy_constant_MJ_per_m3": 0.69, "anisotropy_energy_meV_per_magnetic_atom": 0.18, "easy_axis": "c", "direction_is_clear_of_the_k_point_error": true, "orbital_moments_μB": {"spins along c": {"Hf3": -0.029, "Fe1": 0.011, "Fe2": 0.027}, "spins along a": {"Hf3": -0.017, "Fe1": 0.004, "Fe2": 0.019}}}, "structure": {"cell": {"a": 3.154, "c": 16.455}, "sites": [["Hf", "1a", 0, 0, 0], ["Hf", "2g", 0, 0, 0.1885], ["Hf", "2g", 0, 0, 0.3774], ["Fe", "2h", 0.5, 0.5, 0.0948], ["Fe", "2h", 0.5, 0.5, 0.2871], ["Ag", "1d", 0.5, 0.5, 0.5]], "relaxed_in": "r²SCAN", "starting_structure": "a calculated one from the Alexandria database"}, "ground_state": {"method": "r²SCAN", "program": "dft", "energy_above_hull_meV_per_atom": 83, "magnetic_order": "antiferromagnetic", "kind_of_order_is_decided_in_this_method": false}, "notes_on_the_results": {"notes": ["In the calculated order, spins are opposed in all of the Fe1–Fe1 pairs at 3.12 Å and in none at 3.15 Å. An element's sites are numbered as they come in the structure. The real crystal's pattern can be another.", "Spin–orbit coupling is added to the collinear state by second variation. In r²SCAN the spin moments within atomic spheres are Hf3 ±0.19, Fe1 ±1.11, Fe2 ±1.39 μB.", "The easy axis is c. Spins at right angles to it, along a, cost 0.177 meV per magnetic atom more, so K = 0.69 MJ/m³, to within about 0.06 from the k-points and how they are summed.", "In meV per magnetic atom, the energy along a less that along c is made of +0.178 from spin–orbit coupling in second variation with smearing, +0.010 from removing the smearing and −0.010 from the dipolar fields between the atoms (without a sample's shape). Half the change in each element's spin–orbit energy is Hf +0.049, Fe +0.069, Ag +0.019. That splits what two elements cause together equally between them, and would add up to the first part if second order were exact.", "Orbital moments are means over a site's atoms, projected on orthogonalised (Löwdin) atomic orbitals, in second variation, and positive where parallel to the atom's spin.", "The dipolar part is summed over the spin density of the run without spin–orbit coupling. It leaves out each atom's field on itself, taking an atom to be all the points that lie nearest to it. With touching spheres as the atoms, it would be −0.009 meV per magnetic atom, in place of −0.010.", "In its projected form, r²SCAN sees the spin density only along the direction that is being tested, so a tilt of the spins away from that direction has no exchange field.", "The finest k-mesh has 7,776 points. The directions' energies are summed on it by tetrahedra, which have no smearing but converge more slowly with the k-mesh. The density, the spin and orbital moments and the elements' shares have a Gaussian smearing of 0.1 eV. The PAW data and the cutoff, of 561 eV, are the defaults of the DFT code.", "The remaining notes are on the crystal's structure and ground state.", "The magnetic order is undecided, since the lowest states are too close to rank with confidence."]}, "run_times": {"this_property": ["r²SCAN single point (10 atoms, 288 k-points, spin-polarised): 75 s on 8 vCPUs (Intel Xeon).", "NumPy and SciPy, dipolar sum over the spin density: 5 s on 8 vCPUs (Intel Xeon).", "r²SCAN single point with force-theorem magnetic anisotropy, continued from the converged state, 2 runs (10 atoms, 288 k-points, spin-polarised): 6.0 min (2,304-point k-mesh for the non-self-consistent bands) and 12 min (7,776-point k-mesh for the non-self-consistent bands) on 8 vCPUs (Intel Xeon).", "Together these used 2.6 vCPU-hours."]}}